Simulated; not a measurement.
{"formula": "Y2(CN2)3", "space_group": "R-3c", "property": "surface energy and band edges", "of": {"face": "(1 1 -2 0)", "termination": "CN4, with 2 C at 0.38 Å beneath it as cut"}, "method": {"name": "r²SCAN on a slab, with HSE06 for the band edges that are marked so", "program": "dft", "known_error": "In our tests on ten faces, ionisation energies were on average 0.4 eV off in HSE06 and 0.8 in r²SCAN, and up to 1.1 and 1.7 too low (MgO), and seven faces' affinities 0.3 and 0.4 eV off on average, and up to 0.9 and 1.2; the surface energy is untested."}, "notes": ["The band edges are the crystal's own, and leave out the face's states in the gap.", "The cut breaks 7.2 Y–N (2.34 to 2.39 Å) bonds per nm², for the two new faces together.", "The slab is bare and stoichiometric. A learned potential (PET-OMat) chose its cut and starting positions, from which r²SCAN relaxed it, with its middle held. A reconstruction may have been missed.", "The remaining notes are on the crystal's structure and ground state.", "The gap in r²SCAN is typically 20 to 30% too narrow, by our tests."], "structure": {"cell": {"a": 6.451, "c": 29.738}, "sites": [["Y", "12c", 0, 0, 0.1635], ["C", "18e", 0.2926, 0, 0.25], ["N", "36f", 0.0065, 0.4143, 0.9553]], "relaxed_in": "r²SCAN", "starting_structure": "a calculated one from the Materials Project", "slab": {"atoms": 132, "thickness_A": 19.4, "surface_cell": {"a": 10.59, "b": 11.17, "gamma": 110.6}}}, "values": {"surface_energy_J_per_m2": 0.68, "ionisation_energy_eV": 7.01, "electron_affinity_eV": 2.6, "ionisation_energy_hse06_eV": 7.57, "electron_affinity_hse06_eV": 2.34, "gap_at_face_eV": 3.17, "filled_surface_states_above_valence_top_eV": 1.23, "tensile_surface_stress_averaged_over_directions_N_per_m": 0.2, "outer_atoms_move_out_from_slab_middle_A": {"N": {"least": -0.24, "greatest": -0.05}, "C": -0.02}}, "ground_state": {"method": "r²SCAN", "program": "dft", "energy_above_hull_meV_per_atom": 7, "magnetic_order": "none"}, "notes_on_the_results": {"notes": ["Another cut of this face gives 0.73 J/m².", "The remaining notes are on the crystal's structure and ground state.", "The crystal lies 7 meV per atom above another structure of this formula, one built by analogy with a form of Tm₂C₃N₆, in space group C2/m."]}, "run_times": {"this_property": ["The learned potential PET-OMat, first guess at the structure, which DFT may not use (22 atoms): 9 s on 4 vCPUs (AMD EPYC).", "The learned potential PET-OMat, screening and relaxations of candidate slabs, 4 runs: from 4.8 min (at most 128 atoms, 1 face) to 11 min (at most 128 atoms, 12 faces) on 16 vCPUs, summing to 27 min.", "r²SCAN relaxation in a fixed cell, 8 runs (cell with vacuum): from 18 s (44 atoms, 6 k-points, 7 steps) to 57 s (132 atoms, 4 k-points, 5 steps) on 16 vCPUs (AMD EPYC), summing to 4.7 min.", "r²SCAN single point, 11 runs (cell with vacuum): from 6 s (44 atoms, 4 k-points) to 49 s (132 atoms, 4 k-points) on 16 vCPUs (AMD EPYC), summing to 4.4 min.", "r²SCAN single point, 4 runs: from 13 s (22 atoms, 32 k-points) to 26 s (44 atoms, 4 k-points, cell with vacuum) on 4 vCPUs (AMD EPYC), summing to 70 s.", "r²SCAN single point with band energies, 4 runs (cell with vacuum): from 30 s (66 atoms, 8 k-points, bands at 14 k-points) to 1.8 min (132 atoms, 4 k-points, bands at 14 k-points) on 16 vCPUs (AMD EPYC), summing to 4.6 min.", "r²SCAN single point with band energies (22 atoms, 25 k-points, bands at 1 k-point): 7 s on 4 vCPUs (AMD EPYC).", "HSE06 single point with band energies (22 atoms, 25 k-points, bands at 4 k-points): 20 s on 16 vCPUs (AMD EPYC).", "HSE06 single point, 4 runs (4 k-points, cell with vacuum): from 33 s (44 atoms) to 2.9 min (88 atoms) on 16 vCPUs (AMD EPYC), summing to 7.0 min.", "Together these used 13 vCPU-hours.", "These runs were for 4 cuts of its faces together."]}}